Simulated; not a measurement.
{"formula": "UCu2Si2", "space_group": "I4/mmm", "property": "surface energy and work function", "of": {"face": "(1 0 1)", "termination": "half a plane of U, with Cu at 0.92 Å beneath it as cut"}, "method": {"name": "r²SCAN on a slab", "program": "dft", "known_error": "In our r²SCAN tests on four faces of Fe and Ni, work functions were 0.25 to 1.0 eV too low, and Fe's mean surface energy matched measurement; other magnets' are untested."}, "notes": ["The slab was started in the crystal's magnetic order, and no other was tried at the face.", "Its f electrons can settle in other orbitals than the crystal's, which isn't checked directly. In our tests that moved a metal's surface energy by about 0.1 J/m², and made an oxide's far too high.", "The surface stress is rough: in our test on one face of a metal, it went from 0.8 to 1.9 N/m with the mesh and the thickness.", "The moments are sizes, for each element's outermost atoms, however deep those lie. Each is within a sphere whose radius is about 0.4 of its atom's shortest bond, so a change in that bond at the face changes the value by that alone.", "The cut leaves half of one plane on each side, and a face that ends in a whole plane can have very different values.", "The cut breaks 18.7 U–Cu (3.19 Å), 18.7 U–Si (3.06 Å), 9.3 Cu–Cu (2.82 Å) and 9.3 Cu–Si (2.38 Å) bonds per nm², for the two new faces together.", "The slab is bare and stoichiometric. A learned potential (PET-OMat) chose its cut and starting positions, from which r²SCAN relaxed it. A reconstruction may have been missed, and no other thickness was tried.", "The values leave out spin–orbit coupling.", "The remaining notes are on the crystal's structure and ground state.", "A partly filled 5f shell has several states in r²SCAN, and a calculation can end in one that is up to 0.1 eV per atom above the lowest, with another gap and another ranking of the magnetic orders. In our tests, r²SCAN's volumes for metals with moments on uranium ran from 4% too small to 7% too large.", "DFT can miss strong correlation in the 5f bands of uranium, so the real states at the Fermi level may be quite different.", "r²SCAN can give a metal moments that are too large, or that the real one lacks, and can choose the wrong order."], "caution": "Some of these results are doubtful; see the notes after them.", "values": {"surface_energy_J_per_m2": 1.76, "work_function_eV": 3.09, "tensile_surface_stress_averaged_over_directions_N_per_m": 0.7, "outer_atoms_move_out_from_slab_middle_A": {"U": -0.21}, "moment_within_spheres_of_topmost_atoms_μB": {"U": 2.62}, "their_moment_within_spheres_in_the_crystal_μB": {"U": 2.34}}, "structure": {"cell": {"a": 3.983, "c": 9.992}, "sites": [["U", "2a", 0, 0, 0], ["Cu", "4d", 0, 0.5, 0.25], ["Si", "4e", 0, 0, 0.3807]], "relaxed_in": "r²SCAN", "starting_structure": "a measured one from the Crystallography Open Database", "slab": {"atoms": 30, "thickness_A": 11.1, "surface_cell": {"a": 3.98, "b": 10.76, "gamma": 90.0}}}, "ground_state": {"method": "r²SCAN", "program": "dft", "energy_above_hull_meV_per_atom": 0, "magnetic_order": "antiferromagnetic"}, "notes_on_the_results": {"notes": ["Those differ slightly, which adds to the error of any difference between the runs, and can by itself fail a check.", "The final run, on a finer mesh than the relaxation's, leaves forces of up to 0.14 eV/Å, so the moves are rough.", "Another cut of this face gives 1.8 J/m², as the mean of its two sides.", "The remaining notes are on the crystal's structure and ground state.", "The ground state's moments on uranium are the spins alone, without the orbital moments that spin–orbit coupling brings. The real moments on uranium, and their order, may be quite different, and in many such metals they vanish."]}, "run_times": {"this_property": ["The learned potential PET-OMat, first guess at the structure, which DFT may not use (10 atoms): 9 s on 4 vCPUs (AMD EPYC).", "The learned potential PET-OMat, screening and relaxations of candidate slabs, 3 runs (at most 96 atoms): from 37 s (1 face) to 2.2 min (13 faces) on 16 vCPUs (AMD EPYC), summing to 3.6 min.", "r²SCAN relaxation in a fixed cell, with its SCF unconverged, 2 runs (spin-polarised, cell with vacuum): 14 min (50 atoms, 30 k-points) and 17 min (30 atoms, 40 k-points) on 16 vCPUs (AMD EPYC).", "r²SCAN relaxation in a fixed cell, 2 runs (spin-polarised, cell with vacuum, 5 steps): 44 min (30 atoms, 40 k-points) and 2.6 h (50 atoms, 30 k-points) on 32 vCPUs (AMD EPYC).", "r²SCAN relaxation in a fixed cell, 2 runs (spin-polarised, cell with vacuum, 5 steps): 4.7 min (20 atoms, 100 k-points) and 38 min (30 atoms, 40 k-points) on 16 vCPUs (AMD EPYC).", "r²SCAN single point, with its SCF unconverged, 3 runs (spin-polarised, cell with vacuum): from 25 min (30 atoms, 84 k-points) to 55 min (50 atoms, 56 k-points) on 16 vCPUs (AMD EPYC), summing to 1.9 h.", "r²SCAN single point, 3 runs (spin-polarised, cell with vacuum): from 57 min (30 atoms, 84 k-points) to 1.9 h (50 atoms, 56 k-points) on 32 vCPUs (Intel Xeon), summing to 4.3 h.", "r²SCAN single point, 3 runs (spin-polarised): from 3.5 min (20 atoms, 196 k-points, cell with vacuum) to 3.9 min (10 atoms, 1,512 k-points) on 16 vCPUs (AMD EPYC), summing to 11 min.", "r²SCAN single point (10 atoms, 1,372 k-points, spin-polarised): 23 s on 16 vCPUs (AMD EPYC).", "Together these used 301 vCPU-hours.", "These runs were for 4 cuts of its faces together."]}}